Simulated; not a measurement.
{"property": "capture of carriers at a defect's level", "host": "β-Ga₂O₃", "formula": "Ga2O3", "space_group": "C2/m", "defect": "Li on a site of Ga next to Ti on a site of Ga", "symbol": "Li_Ga–Ti_Ga", "level": "(0/-1)", "lies_on": "site 2 of Ga's 2 kinds (6 O at a mean 2.00 Å in the crystal) and site 2 of Ga's 2 kinds (6 O at a mean 2.00 Å in the crystal)", "series": ["Capture at the levels of Li_Ga–Ti_Ga in β-Ga₂O₃", "Capture at the (0/-1) level of Li_Ga in β-Ga₂O₃, alone and with a neighbouring defect", "Capture at the (0/-1) level of Ti_Ga in β-Ga₂O₃, alone and with a neighbouring defect"], "method": "Every value is calculated by DFT, and not measured, in our plane-wave PAW DFT code. Each is under its method's name: the screened hybrid HSE06; DD-r²SCAN, which is r²SCAN with a share of 1/ε∞ = 0.265 of unscreened exact exchange; the middle-range hybrid HISS; or plain r²SCAN, whose gap is too narrow. The cell has 170 sites, on r²SCAN's lattice, with one mean-value k-point and smooth cutoffs centred on 510 eV (HSE06 and HISS) and 540 eV (DD-r²SCAN and r²SCAN). Each charge's start came from a search of many sites, shapes and spins in r²SCAN and HSE06, on an earlier build. HSE06 relaxed those starts. To find two states that a downhill path joins, one charge's structure is then given the other charge and relaxed. Each method relaxed both states at those spins, and followed each along the line through the minima, with closed shells kept unpolarised. Lower electronic states were searched for at both minima's structures, and not at the other points. The points take a looser SCF tolerance than the default, which moved a test's energy by under 0.2 meV. Where the carrier leaves its orbital on the defect, the difference of the two curves is extended as a straight line. Levels have Kumagai and Oba's correction (Phys. Rev. B 89, 195205), and count from that method's own band edges. The ions beyond the cell are added, as a second vibration that a point charge displaces, to the relaxation energies, Huang–Rhys factors, light, barriers and cross-sections. Cross-sections follow Alkauskas, Yan and Van de Walle (Phys. Rev. B 90, 075202), on each method's anharmonic curves. All take HSE06's electron–phonon coupling with the bands within 26 meV of the edge, uncorrected for the cell's charge, and a point charge's Sommerfeld factor at HSE06's harmonic mean mass. That analysis is by our own code. There is no spin–orbit coupling, dispersion term, vibrational entropy or narrowing of the gap by vibrations.", "lab_check": {"result": "This kind missed most of the marks that were set before it was compared with measurements. Only its levels passed. The figures are HSE06's, mostly for Si, Ge and GaN, and no gate oxide or silicon nitride was checked.", "levels": "Passed in HSE06 and DD-r²SCAN, and missed in the other two. 55 of 57 were found, and missed by 0.13 eV on average (10% of the gap), and by up to 0.67. DD-r²SCAN's missed by 0.13, HISS's by 0.18 and r²SCAN's by 0.28. Differences within a host missed by 0.14 eV, which is 90% of their mean size, though those over 0.2 eV had the right sign in 93% of pairs. The only three in oxides (Ga₂O₃ and ZnO) were all about 0.4 eV too shallow (34 to 71% of their depth). HSE06's gaps of GaN and AlN are 8% too narrow, and the other hybrids' 5 to 16% too wide. Oxides' gaps may be further off.", "relaxation_energies": "Missed. 20 were too large by 0.17 eV on average (53% of the measured mean), as an offset and not a factor, and the other hybrids' were larger still. In GaN about 0.07 eV of that comes from how the measured ones are defined. Changes within a host were good to 28%, and those over 0.1 eV had the right sign in 96% of pairs. Ten phonon energies were 37% too low, largely as they leave out the ions beyond the cell.", "light": "Missed. All 16 energies were too low, by 0.45 eV on average (17%; DD-r²SCAN's missed by 12% and HISS's by 11%) and by up to 1.3 in ZnO, though changes over 0.2 eV within a host all had the right sign. Ten widths in GaN were within 11% on average, but their order was unreliable.", "cross_sections": "Missed badly. 30 of 44 got a value. The 16 that release under three times their relaxation energy were off by a median factor of 10, and by up to 10⁵. The other 14 were off by a median factor of about 6,000, and by up to 10¹⁰ or more, nearly all too low, as were all 7 at attractive centres.", "barriers": "Missed. The cross-sections' own had a value for only 11, which missed by 0.02 eV on average, or as much as their size. Of the 16 classical barriers on the curves, 8 were under 0.1 eV, and the rest were 0.12 to 2.3 eV. So a high barrier or a small cross-section here doesn't show that the real capture is slow."}, "known_error": "A random sample, of 69 levels of 25 defects, was repeated in HSE06 in a cell about twice as large, at one k-point. In gaps over 2 eV the levels moved by 0.3% of the gap on average, the relaxation energies by 1.5% of their mean and the barriers by 5% of theirs. In narrower gaps those were 1.3%, 7% and 27%, the last mostly in a few cases. Cross-sections typically moved under twofold, but at worst by over 10⁵ (in Ge). By the later, fuller set of those repeats, about one in nine distances between the minima, and one in seven Huang–Rhys factors, moved by 10% or more. Searching 26 crossings in all coordinates changed their barriers by about 20% of their mean, and lowered 5 by over 0.1 eV. In a small cell, VASP's HSE06 repeated 172 sums of the two relaxation energies to 0.3% of their mean in the wider gaps, and to 0.5% in the narrower. In one more it ended in another electronic state, and was 55% higher. A barrier that rests on an extended curve is rough. Searching 61 defects again, with three times the random moves, found a lower state at 7 of their 183 stable charges (4%).", "definitions": "Q is the mass-weighted distance along the straight line from the higher charge's minimum (x = 0) to the lower's (x = 1). A charge's relaxation energy is its energy at the other's structure above its own minimum. Its phonon energy is from the cell's curvature along Q about that minimum, and its Huang–Rhys factor counts the phonons in its relaxation. A barrier on the curves is the least classical energy at which the two states meet, with the carrier at its band's edge. Tunnelling or a crossing off the line can make a real activation energy far lower, and a repulsive centre's field adds to it. Marcus's is (released − λ)²/4λ, for the mean relaxation energy λ, where the two are within twofold. A capture is inverted if it releases more than the final charge's relaxation energy. Light's energies are vertical ones, between the level and that band's edge. They're given where they lie in the gap and both charges keep the carrier on the defect, and don't show that it glows. A width is at half height, for a Gaussian. It takes one vibration along the line for all those in the cell, and so is narrower than they would give wherever soft and stiff ones both take part. A cross-section is for direct capture by many phonons alone, into one final structure, and is the coefficient over √(3kT/m), with the density-of-states mass. It leaves out capture through excited or hydrogen-like states, other vibrations, Auger capture and light, so a real one can be far larger. The carrier is taken to be in its band, though many oxides trap holes by themselves. A host's atom between the sites, with an empty site beside it, has sometimes just swung aside by about 1 Å, with its bonds whole. A small v is a vacancy.", "notes_with_values_in_HSE06_unless_they_name_another_method": ["In this host HSE06 traps a hole with no defect, about 0.24 eV from its band's edge. So a defect binds one only by as much as its level is deeper than that.", "Some of these results are doubtful; see the notes after them."], "band_gap_eV": {"HSE06": 4.21, "DD-r²SCAN": 5.54, "HISS": 5.39, "r²SCAN": 3.02}, "level_above_valence_band_eV": {"HSE06": 1.17, "DD-r²SCAN": 1.99, "HISS": 1.82, "r²SCAN": 0.43}, "distance_between_the_minima_u½Å": {"HSE06": 2.61, "DD-r²SCAN": 2.7, "HISS": 2.75, "r²SCAN": 1.56}, "longest_move_of_an_atom_Å": {"HSE06": 0.22, "DD-r²SCAN": 0.23, "HISS": 0.24, "r²SCAN": 0.12}, "part_of_each_relaxation_energy_from_ions_beyond_the_cell_eV": 0.3, "states": [{"charge": 0, "net_spin_μB": 1, "structure_in_HSE06": "One Li lies on a 6-fold site of Ga, with 6 O at 1.95 to 2.22 Å. One Ti lies on a 6-fold site of Ga, with 6 O at 1.77 to 2.21 Å. Those two atoms are 2.93 Å apart.", "relaxation_is_a_rough_one_from_an_extended_curve_in": "r²SCAN", "relaxation_energy_eV": {"HSE06": 1.01, "DD-r²SCAN": 1.32, "HISS": 1.42, "r²SCAN": 0.52}, "phonon_energy_meV": {"HSE06": 33, "DD-r²SCAN": 34, "HISS": 35, "r²SCAN": 30}, "Huang_Rhys_factor": {"HSE06": 25.0, "DD-r²SCAN": 34.0, "HISS": 36.0, "r²SCAN": 11.0}}, {"charge": -1, "net_spin_μB": 0, "structure_in_HSE06": "One Li lies on a 6-fold site of Ga, with 6 O at 1.96 to 2.36 Å. One Ti lies on a 6-fold site of Ga, with 6 O at 1.76 to 2.22 Å. Those two atoms are 3.06 Å apart.", "relaxation_energy_eV": {"HSE06": 1.36, "DD-r²SCAN": 1.48, "HISS": 1.54, "r²SCAN": 0.72}, "phonon_energy_meV": {"HSE06": 39, "DD-r²SCAN": 40, "HISS": 40, "r²SCAN": 38}, "Huang_Rhys_factor": {"HSE06": 31.0, "DD-r²SCAN": 34.0, "HISS": 35.0, "r²SCAN": 15.0}}], "electron_capture": {"reaction": "Li_Ga–Ti_Ga(0) + e⁻ → Li_Ga–Ti_Ga(-1)", "centre": "neutral", "energy_released_eV": {"HSE06": 3.03, "DD-r²SCAN": 3.56, "HISS": 3.57, "r²SCAN": 2.59}, "Marcus's_barrier_eV": {"HSE06": 0.72, "DD-r²SCAN": 0.83, "HISS": 0.74, "r²SCAN": 1.58}, "emitted_light_eV": {"HSE06": 1.67, "DD-r²SCAN": 2.08, "HISS": 2.03, "r²SCAN": 1.87}, "its_width_at_0_K_eV": {"HSE06": 0.58, "DD-r²SCAN": 0.6, "HISS": 0.61, "r²SCAN": 0.49}, "absorbed_light_that_frees_the_carrier_eV": {"HSE06": 4.04, "DD-r²SCAN": 4.88, "HISS": 4.99}, "direct_multiphonon_cross_section_at_300_K_cm²": {"HSE06": 1.9e-22, "DD-r²SCAN": "under 1e-24", "HISS": 2.4e-24, "r²SCAN": "under 1e-24"}, "in_HSE06": {"coupling_eV_per_u½Å": 0.0067, "coupling_taken_at": "Li_Ga–Ti_Ga(0)", "Sommerfeld_factor_at_300_K": 1.0, "coefficient_at_300_K_cm³_per_s": 4.2e-15, "cross_section_cm²": {"150 K": 1.3e-23, "450 K": 2.1e-21}, "its_activation_energy_near_300_K_eV": 0.14}}, "hole_capture": {"reaction": "Li_Ga–Ti_Ga(-1) + h⁺ → Li_Ga–Ti_Ga(0)", "centre": "attractive", "energy_released_eV": {"HSE06": 1.17, "DD-r²SCAN": 1.99, "HISS": 1.82, "r²SCAN": 0.43}, "barrier_rests_on_an_extended_curve_in": "HSE06, DD-r²SCAN, HISS and r²SCAN", "barrier_on_the_curves_eV": {"HSE06": 0.0, "HISS": 0.04, "r²SCAN": 0.0}, "Marcus's_barrier_eV": {"HSE06": 0.0, "DD-r²SCAN": 0.06, "HISS": 0.02, "r²SCAN": 0.01}, "emitted_light_eV": {"HSE06": 0.17, "DD-r²SCAN": 0.66, "HISS": 0.4}, "its_width_at_0_K_eV": {"DD-r²SCAN": 0.52}, "absorbed_light_that_frees_the_carrier_eV": {"HSE06": 2.54, "DD-r²SCAN": 3.46, "HISS": 3.36, "r²SCAN": 1.15}, "doubts_on_the_cross_section": "A value over 1.1e-14 cm² passes what s-wave scattering allows at 300 K, so it only shows that the capture is very fast.", "direct_multiphonon_cross_section_at_300_K_cm²": {"HSE06": 6.9e-13, "DD-r²SCAN": 4.4e-14, "HISS": 2.9e-13, "r²SCAN": 3e-13}, "its_range_among_the_hybrids_in_decades": 1.2, "in_HSE06": {"coupling_eV_per_u½Å": 0.028, "coupling_taken_at": "Li_Ga–Ti_Ga(0)", "Sommerfeld_factor_at_300_K": 28.0, "coefficient_at_300_K_cm³_per_s": 4.2e-06, "cross_section_cm²": {"150 K": 1.5e-12, "450 K": 4.2e-13}, "its_activation_energy_near_300_K_eV": -0.03}}, "agreement_between_methods": {"the_level_lies": {"in the gap's lower half": "HSE06, DD-r²SCAN, HISS and r²SCAN"}, "the_lower_barrier_on_the_curves_is": {"the hole's": "HSE06, DD-r²SCAN, HISS and r²SCAN"}, "the_electron's_capture_is": {"inverted": "HSE06, DD-r²SCAN, HISS and r²SCAN"}, "the_hole's_capture_is": {"inverted": "HSE06, DD-r²SCAN and HISS", "not inverted": "r²SCAN"}, "range_of_λ_among_the_hybrids_as_percent_of_its_mean": 22}, "atoms_in_HSE06": {"orbital_that_takes_the_carrier": "By Löwdin's projections at x = 0.5 and one k-point, which can make like atoms differ, it has 74% on O9 (mostly p) and 6% on O3 (mostly p), and 2% on the half of the atoms that is furthest from the defect.", "bonds_and_near_distances_that_change_most_Å_from_0_to_-1": ["O5–Li1 2.114 → 2.358", "O9–Li1 2.165 → 1.968", "O9–Ga1 2.063 → 1.868", "Ga1–O13 2.012 → 2.170", "Ga2–O9 1.896 → 1.782", "O12–Ga3 2.101 → 2.032"], "columns": "atom | place at x = 0, in Å from the defect's middle | move to x = 1, in Å | moments at x = 0 and 1, in μB | Bader charges likewise", "nearest_atoms": ["Li1 | -0.02 -1.46 0.10 | 0.02 -0.15 -0.17 | 0.01 0.00 | 0.90 0.90", "Ti1 | 0.02 1.46 -0.10 | 0.00 -0.02 0.00 | 0.00 0.00 | 2.43 2.42", "O1 | 0.39 0.22 -1.29 | 0.01 0.00 -0.01 | 0.00 0.00 | -1.22 -1.22", "O2 | -1.90 1.54 -0.39 | 0.00 0.00 0.00 | 0.00 0.00 | -1.32 -1.32", "O3 | -1.89 -1.50 -0.44 | -0.03 0.03 0.03 | 0.04 0.00 | -1.33 -1.35", "O4 | 0.31 3.06 -1.20 | 0.00 0.00 0.00 | 0.00 0.00 | -1.31 -1.32", "O5 | -0.14 0.20 1.40 | 0.00 0.02 0.01 | 0.00 0.00 | -1.34 -1.32", "O6 | 1.91 1.59 0.60 | 0.00 0.00 0.00 | 0.00 0.00 | -1.34 -1.35", "O7 | 1.95 -1.47 0.70 | 0.00 0.01 0.02 | 0.00 0.00 | -1.36 -1.36", "O8 | -0.14 -3.13 1.39 | 0.01 -0.01 0.02 | 0.01 0.00 | -1.35 -1.36", "O9 | 0.36 -3.08 -1.30 | 0.12 -0.03 0.04 | 0.84 0.00 | -0.77 -1.36", "O10 | -0.15 3.11 1.36 | 0.01 0.00 -0.01 | 0.00 0.00 | -1.36 -1.36", "Ga1 | -0.02 -4.58 0.07 | 0.04 0.10 -0.13 | 0.01 0.00 | 2.05 2.04", "O11 | -2.46 -1.48 2.35 | -0.01 -0.01 0.01 | 0.00 0.00 | -1.34 -1.34", "Ga2 | -0.15 -3.02 -3.13 | 0.06 -0.01 0.18 | 0.02 0.00 | 1.98 1.96", "O12 | 1.90 -4.54 0.61 | 0.02 -0.03 0.04 | 0.01 0.00 | -1.35 -1.35", "O13 | -0.16 -6.08 1.39 | 0.01 -0.01 -0.02 | 0.00 0.00 | -1.35 -1.35", "Ga3 | 1.75 -6.05 2.06 | -0.01 0.01 -0.02 | 0.00 0.00 | 2.05 2.05"]}, "curves_in_HSE06": {"columns": "x | Q in u½Å | the cell's energy in eV above its own minimum, of Li_Ga–Ti_Ga(0) | of Li_Ga–Ti_Ga(-1). Brackets mark a point that the curve leaves out, as one charge's electrons are changing their state there or before it, and a dash one that wasn't obtained.", "points": ["-1.70 | -4.45 | 2.618 | 6.635", "-1.26 | -3.29 | 1.407 | 4.794", "-0.83 | -2.16 | 0.601 | 3.253", "-0.40 | -1.05 | 0.142 | 2.001", "0.00 | 0.00 | 0.000 | 1.065", "0.25 | 0.65 | 0.054 | 0.617", "0.50 | 1.31 | 0.213 | 0.283", "0.75 | 1.96 | 0.453 | 0.073", "1.00 | 2.61 | (0.712) | 0.000", "1.35 | 3.52 | (1.057) | 0.155", "1.68 | 4.39 | (1.573) | 0.618", "2.01 | 5.24 | – | 1.419", "2.34 | 6.10 | – | 2.622"]}, "host_crystal": {"primitive_cell_Å": ["0.0000 3.0398 0.0000", "-1.3888 0.0000 5.6410", "6.1283 -1.5199 0.0022"], "supercell_matrix": [[-2, -2, -1], [-4, 1, 0], [1, -1, -2]], "nearest_image_Å": 12.6, "means_over_directions_in_r²SCAN": {"optical_permittivity": 3.78, "static_permittivity": 11.0, "mean_longitudinal_optical_phonon_meV": 80}, "masses_of_one_band_and_valley_in_HSE06": {"electron": {"density_of_states": 0.27, "harmonic_mean": 0.27}, "hole": {"density_of_states": 3.7, "harmonic_mean": 3.6}}}, "notes_on_the_results": {"notes_with_values_in_HSE06_unless_they_name_another_method": ["When the lowest Li_Ga–Ti_Ga(0) was given an electron, it relaxed to a state 0.17 eV above the lowest Li_Ga–Ti_Ga(-1), which lies on site 2 of Ga's 2 kinds (6 O at a mean 2.00 Å in the crystal) and site 2 of Ga's 2 kinds (6 O at a mean 2.00 Å in the crystal).", "In HSE06 the carrier changes its orbital on the defect between the minima. The curves keep to one orbital, so barriers beyond that change are less sure."]}, "run_times": ["HSE06 relaxation and search for lower electronic states in our DFT code, 4 runs (170 atoms): 21 to 48 s each on one H100.", "HSE06 in our DFT code: both charges' relaxations, the points of both curves, and the searches for lower electronic states (170 atoms): 202 s on one H100.", "HSE06 relaxation of the perfect supercell, and band edges in the primitive cell, in our DFT code (170 atoms): 19 s on one H200.", "HSE06 electron–phonon couplings with the band edges in our DFT code (170 atoms): 183 s on one H100.", "DD-r²SCAN in our DFT code: both charges' relaxations, the points of both curves, and the searches for lower electronic states (170 atoms): 295 s on one H100.", "DD-r²SCAN relaxation of the perfect supercell, and band edges in the primitive cell, in our DFT code (170 atoms): 17 s on one H200.", "HISS in our DFT code: both charges' relaxations, the points of both curves, and the searches for lower electronic states (170 atoms): 281 s on one H100.", "HISS relaxation of the perfect supercell, and band edges in the primitive cell, in our DFT code (170 atoms): 51 s on one H200.", "r²SCAN in our DFT code: both charges' relaxations, the points of both curves, and the searches for lower electronic states (170 atoms): 1,185 s on 32 vCPUs (AMD EPYC 9755).", "r²SCAN relaxation of the perfect supercell, and band edges in the primitive cell, in our DFT code (170 atoms): 20 s on 32 vCPUs (AMD EPYC)."]}